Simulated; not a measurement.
{"formula": "IrGa2Al", "space_group": "Cmcm", "property": "Mössbauer parameters", "of": {"nucleus": "193Ir"}, "method": {"name": "r²SCAN", "program": "dft", "known_error": "These runs use's own PAW data, which differ from the ground state's."}, "notes": ["Spin–orbit coupling is left out, which can move the gradients at and beside Ir. In our tests it moved some heavy elements' by next to nothing, and Bi's in Bi₂Se₃ by over half."], "values": {"sites": {"Ir": {"isomer_shift_mm_per_s": 0.26, "quadrupole_splitting_mm_per_s": 3.36, "Vzz_1e21_V_per_m2": 20.7, "asymmetry": 0.56, "Vzz_axis": "along a"}}}, "structure": {"cell": {"a": 3.611, "b": 8.739, "c": 8.073}, "sites": [["Ir", "4c", 0, 0.2246, 0.25], ["Ga", "8f", 0, 0.3582, 0.5413], ["Al", "4c", 0, 0.9365, 0.25]], "relaxed_in": "r²SCAN", "starting_structure": "a calculated one from the Alexandria database"}, "ground_state": {"method": "r²SCAN", "program": "dft", "energy_above_hull_meV_per_atom": 72, "magnetic_order": "none"}, "notes_on_the_results": {"notes": ["The parameters are for atoms at rest. Velocities are for the γ ray of 73 keV. The splitting has the sign of eQVzz, for the ground level's tabulated quadrupole moment Q of +751 mb (Stone, IAEA, INDC(NDS)-0833, 2021).", "By Löwdin's projections in the DFT code, Ir's d orbitals hold 8.17 electrons, and dxy + dx²−y² − (dxz + dyz)/2 − dz² is −0.02, with z along the axis of Vzz. These counts move charge from anions to cations, so they compare only between sites with like neighbours, and to about 0.03 electron. A positive imbalance makes Vzz more positive, but uneven p orbitals, which aren't counted, often outweigh it.", "The isomer shift is against Ir metal, from the density at the nucleus by a straight line that is fitted to the measured shifts of 7 sites. So few sites make the known error itself unsure, and five of them are complex ions, which we calculated in salts of our own choice."]}, "run_times": {"this_property": ["r²SCAN single point with electric field gradients (8 atoms, 3,000 k-points): 71 s on 4 vCPUs (Intel Xeon).", "r²SCAN single point with electric field gradients on a coarser k-mesh as a check (8 atoms, 1,680 k-points): 62 s on 4 vCPUs (Intel Xeon).", "r²SCAN single point (8 atoms, 648 k-points): 31 s on 4 vCPUs (AMD EPYC).", "Together these used 11 vCPU-minutes."]}}